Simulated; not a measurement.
{"formula": "Y4Ru3Ag", "space_group": "P4/mmm", "property": "optical response and colour of a metal", "method": {"name": "r²SCAN", "program": "dft", "known_error": "In our tests on 21 metals, its reflectance near 633 nm missed the measured one by 4 percentage points in the median, but by 19 to 28 in copper, TiN and AuAl₂, and in an earlier test by 38 in VN."}, "notes": ["The spectrum is that of independent particles, without local fields or spin–orbit coupling. The free electrons' damping isn't calculated, but taken as 0.1 eV. The transitions between bands are smeared by 0.1 eV, and their lifetimes, which would smooth peaks and dips, are left out.", "A reflectance is a flat surface's at normal incidence, and the colour is that of its mirror reflection in daylight. They and ε are means over polarisations. The film is free-standing and has that mean ε, and the sunlight is AM1.5G. The sphere is far smaller than the wavelength, and a value for a range is a mean over photon energy. The dip is the lowest clear local minimum from 390 to 750 nm, and its place is only rough.", "The lowest plasmon is taken as the first energy at which ε₁ rises through zero with an ε₂ under 2, or under 5 if that zero is sharp. The strongest peak of energy loss can lie far higher. Over 8 eV ε₁ often grazes zero, so the plasmon can be many eV wide, and another zero could have counted. Its energy hasn't been tested against measurement."], "structure": {"cell": {"a": 3.42, "c": 14.106}, "sites": [["Y", "2g", 0, 0, 0.1189], ["Y", "2g", 0, 0, 0.3553], ["Ru", "1c", 0.5, 0.5, 0], ["Ru", "2h", 0.5, 0.5, 0.2439], ["Ag", "1d", 0.5, 0.5, 0.5]], "relaxed_in": "r²SCAN", "starting_structure": "a guess, made by putting other elements into another crystal's structure, and relaxing or resizing it with learned potentials"}, "values": {"unscreened_plasma_energy_of_free_electrons_eV": 4.77, "least_unscreened_plasma_energy_over_polarisations_eV": 4.32, "polarisation_of_plasmon_and_onset": "along c", "lowest_plasmon_eV": 11.6, "interband_onset_eV": null, "reflectance_percent": {"450 nm": 41, "550 nm": 48, "633 nm": 48, "650 nm": 49}, "permittivity_at_633_nm": {"ε1": -0.93, "ε2": 12}, "dip_in_reflectance": {"wavelength_nm": 390, "reflectance_percent": 36}, "interband_ε2": {"0.5 eV": 70, "0.75 eV": 36, "1 eV": 24, "1.25 eV": 18, "1.5 eV": 14, "2 eV": 12, "3 eV": 9.3, "5 eV": 9.0}, "plasmonic_quality_−ε1/ε2_at_633_nm": 0.07, "colour_CIELAB": {"L*": 74, "a*": -3, "b*": 7, "C*": 8}, "sunlight_absorbed_by_an_opaque_piece_percent": 41, "daylight_through_a_10_nm_film_percent": 33, "width_of_hyperbolic_range_eV": 0.0, "absorption_of_a_small_sphere_in_water_um2_per_um3": {"400 to 700 nm": 21, "700 to 1350 nm": 7.1}, "mean_interband_ε2_from_800_to_2500_nm": 28}, "ground_state": {"method": "r²SCAN", "program": "dft", "energy_above_hull_meV_per_atom": 9, "magnetic_order": "none"}, "notes_on_the_results": {"notes": ["The free electrons' plasma energy is 4.77 eV (4.3 across c and 5.5 along c). The plasmon is given for light polarised along c, where the crystal conducts best. That polarisation's ε₁ first rises through zero at 2.61 eV, but with an ε₂ of 8.1 that is too damped to count as a plasmon. The lowest zero that is sharp, or has little loss, is the plasmon at 11.60 eV.", "Up to 8 eV, the mean ε₂ of the transitions between bands has a local peak of 14 at 4.4 eV. For light polarised along c, the ε₂ of the transitions between bands is already over 1 at 0.3 eV, the lowest energy that is looked at, so no onset is given. A clear window, in which it stays under 1 just above the plasmon, is looked for only where the plasmon lies under 5 eV.", "At 633 nm, by axis, ε is 0.12 + 14i across c and −3.0 + 9.6i along c.", "The absorption of a small sphere of it in water has no strong, clear peak between 0.5 and 5 eV, but rises to 60 μm² per μm³ by 5 eV. The sphere's plasmon needs ε₁ near −3.5 and a small ε₂.", "From 1.95 eV to 2.26 eV, ε₁ is negative for one polarisation and positive for another, and that is the widest of several such stretches. But to count as hyperbolic it has to be larger in size than ε₂ in both, and no such range is 0.05 eV wide. Within that stretch it comes nearest at 2.12 eV, where ε is 1.9 + 15i across c and −1.6 + 10i along c."]}, "run_times": {"this_property": ["r²SCAN single point with independent-particle optics (8 atoms, 507 k-points, 140 bands, k·p interpolation between the k-points): 1.9 min on 4 vCPUs (AMD EPYC)."]}}